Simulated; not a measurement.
{"material": "amorphous Be₀.₆P₀.₄O₁.₆ on SiGe₃", "family": "amorphous insulators on silicon, germanium and other cubic channels", "design": {"channel": "SiGe3", "host": "Be", "guest": "P", "share": 0.4, "nitrogen": 0}, "what": "one periodic stack of amorphous Be₀.₆P₀.₄O₁.₆ and SiGe₃(001), with two interfaces", "formula": "Be33Ge64O104P22Si24", "method": "A stack is periodic, with two abrupt interfaces on SiGe₃(001), and has no native oxide, interlayer, hydrogen or fixed charge. The insulator has just enough extra anions to take the electrons of the faces' cut bonds. The channel is an unstrained, ordered cell of eight atoms, and not a random alloy. The insulator was melted and quenched between the faces by the learned potential PET-MAD, with every mass set to 25 u, under restraints that keep the channel whole, its back bonds free of anions, the anions apart and the film unpolarised. Then r²SCAN relaxed it for up to about eight steps at one k-point, with the channel's inner planes held, and lined up the two sides by the potentials at their atoms. The insulator's edges are medians over 6 cells of the glass alone, which PET-MAD quenched and r²SCAN relaxed. They are from PBE0 with 1/ε∞ of exact exchange, in one snapshot of PET-MAD's zero-point and 300 K vibrations. The channel's edges are HSE06's at r²SCAN's lattice, with the valence edge raised as spin–orbit coupling raises r²SCAN's. The code is our DFT code, but for the channel's lattice and spin–orbit shift and the glass's ε∞, which are VASP's.", "check_against_measurements": {"summary": "This method failed its check, against internal photoemission from one group on 12 channels and photoemission from seven groups on silicon. Between channels, a change in the insulator's conduction edge over the channel's valence edge was 0.68 eV off (root mean square), where 0.5 was allowed and predicting no change gives 0.70. A change of insulator was 0.69 eV off for electrons, against 0.64, and 0.87 for holes, against 0.92. Without silica, both were about twice as far off as predicting no change. Against internal photoemission, the conduction edges of insulators other than silica lay 0.5 eV too low on silicon, on average, and 0.5 eV too high on germanium. Barriers for holes were 0.7 eV too high on average, and Al₂O₃'s and HfO₂'s on silicon 0.9 to 2.3 eV too high. Nine of the alloy channels weren't compared, SiGe among them. The channel's gap, which the barrier for electrons subtracts, is unchecked, as are the density, the permittivity and the bonds.", "properties": {}}, "caveats": ["The potential feels no long-range field, and it sets where the ions near the interface end up, and so the interface's dipole. Melting eight pairs again in r²SCAN moved their mean barriers by up to 0.7 eV, and the standard errors leave that out.", "A stack has a gap if r²SCAN gives it over 0.3 eV at its one k-point. The others are averaged in, and the mean is unsound if they are the majority.", "By our own rule, a cell is partly crystallised if its cations' strongest Bragg peak is over half a perfect crystal's. Glassy ones have 0.15 to 0.4 of it, and some lie between.", "The hybrid's gaps of these glasses can miss those of real films by about 2 eV either way. Silica's is 9.9 eV against a measured 8.9 (Afanas'ev and Stesmans, 2000)."], "this_stack": {"electron_barrier_ev": 4.413, "hole_barrier_ev": 4.262, "r2scan_gap_at_one_k_point_ev": 0.3}, "mean_of_all_stacks": {"electron_barrier_ev": 4.428, "hole_barrier_ev": 4.246, "percent_with_a_gap": 80.0}, "partly_crystallised": false, "strongest_bragg_peak_of_the_cations": 0.256, "mean_atom_of_the_channel_faces": {"bonds_to_insulator_anions": 1.938, "bonds_to_insulator_cations": 0.0, "bonds_along_the_face": 0.0, "share_with_under_four_bonds": 0.062}, "largest_force_left_ev_angstrom": 0.153, "quench_ps": 14.4, "structure_from_learned_potential": {"lattice_angstrom": [[11.229, 0.0, 0.0], [0.0, 11.229, 0.0], [0.0, 0.0, 33.288]], "sites_fractional": [["Ge", 0.9516, 0.0023, 0.4271], ["Ge", 0.2682, 0.2703, 0.4226], ["Ge", 0.9783, 0.4613, 0.4166], ["Ge", 0.2655, 0.8035, 0.4231], ["Ge", 0.5103, 0.9837, 0.4276], ["Ge", 0.7474, 0.2673, 0.415], ["Ge", 0.4721, 0.4831, 0.4218], ["Ge", 0.7672, 0.7731, 0.4183], ["Ge", 0.3831, 0.1249, 0.3841], ["Ge", 0.3582, 0.6326, 0.3838], ["Ge", 0.8576, 0.1233, 0.3757], ["Ge", 0.8762, 0.6219, 0.3799], ["Si", 0.133, 0.3725, 0.3772], ["Si", 0.1161, 0.9041, 0.3835], ["Si", 0.6185, 0.3896, 0.3769], ["Si", 0.6286, 0.8794, 0.3771], ["Si", 0.2514, 0.0058, 0.34], ["Si", 0.2484, 0.5032, 0.3381], ["Si", 0.7454, 0.9966, 0.3349], ["Si", 0.7489, 0.504, 0.3371], ["Ge", 0.0006, 0.2469, 0.3381], ["Ge", 0.0069, 0.7572, 0.3407], ["Ge", 0.5014, 0.2512, 0.3386], ["Ge", 0.4975, 0.748, 0.3398], ["Ge", 0.1264, 0.1236, 0.2952], ["Ge", 0.3736, 0.3764, 0.2952], ["Ge", 0.1264, 0.6236, 0.2952], ["Ge", 0.3736, 0.8764, 0.2952], ["Ge", 0.6264, 0.1236, 0.2952], ["Ge", 0.8736, 0.3764, 0.2952], ["Ge", 0.6264, 0.6236, 0.2952], ["Ge", 0.8736, 0.8764, 0.2952], ["Ge", 0.0014, 0.9986, 0.2521], ["Ge", 0.2486, 0.2514, 0.2521], ["Ge", 0.0014, 0.4986, 0.2521], ["Ge", 0.2486, 0.7514, 0.2521], ["Ge", 0.5014, 0.9986, 0.2521], ["Ge", 0.7486, 0.2514, 0.2521], ["Ge", 0.5014, 0.4986, 0.2521], ["Ge", 0.7486, 0.7514, 0.2521], ["Ge", 0.3736, 0.1236, 0.2099], ["Ge", 0.3736, 0.6236, 0.2099], ["Ge", 0.8736, 0.1236, 0.2099], ["Ge", 0.8736, 0.6236, 0.2099], ["Si", 0.1264, 0.3764, 0.2099], ["Si", 0.1264, 0.8764, 0.2099], ["Si", 0.6264, 0.3764, 0.2099], ["Si", 0.6264, 0.8764, 0.2099], ["Si", 0.2486, 0.9986, 0.1687], ["Si", 0.2486, 0.4986, 0.1687], ["Si", 0.7486, 0.9986, 0.1687], ["Si", 0.7486, 0.4986, 0.1687], ["Ge", 0.0014, 0.2514, 0.1687], ["Ge", 0.0014, 0.7514, 0.1687], ["Ge", 0.5014, 0.2514, 0.1687], ["Ge", 0.5014, 0.7514, 0.1687], ["Ge", 0.1264, 0.1236, 0.1265], ["Ge", 0.3736, 0.3764, 0.1265], ["Ge", 0.1264, 0.6236, 0.1265], ["Ge", 0.3736, 0.8764, 0.1265], ["Ge", 0.6264, 0.1236, 0.1265], ["Ge", 0.8736, 0.3764, 0.1265], ["Ge", 0.6264, 0.6236, 0.1265], ["Ge", 0.8736, 0.8764, 0.1265], ["Ge", 0.002, 0.9983, 0.0829], ["Ge", 0.2469, 0.2518, 0.0831], ["Ge", 0.0012, 0.5017, 0.0842], ["Ge", 0.2504, 0.7483, 0.0855], ["Ge", 0.4998, 0.0038, 0.0839], ["Ge", 0.7466, 0.2515, 0.0833], ["Ge", 0.5055, 0.499, 0.0826], ["Ge", 0.7483, 0.7521, 0.0825], ["Ge", 0.3728, 0.1272, 0.0411], ["Ge", 0.3755, 0.6273, 0.0438], ["Ge", 0.8736, 0.1245, 0.0426], ["Ge", 0.8723, 0.6187, 0.0404], ["Si", 0.132, 0.3877, 0.0427], ["Si", 0.1328, 0.8723, 0.0438], ["Si", 0.6297, 0.3765, 0.0394], ["Si", 0.6264, 0.8837, 0.0433], ["Si", 0.2725, 0.9752, 0.0044], ["Si", 0.271, 0.493, 0.0019], ["Si", 0.7299, 0.0218, 0.0033], ["Si", 0.7748, 0.4737, 0.9982], ["Ge", 0.9864, 0.2755, 0.0054], ["Ge", 0.0255, 0.7294, 0.0041], ["Ge", 0.4766, 0.275, 0.9989], ["Ge", 0.4835, 0.774, 0.0036], ["P", 0.0437, 0.7737, 0.9141], ["O", 0.5309, 0.7001, 0.7369], ["Be", 0.7425, 0.7864, 0.8616], ["O", 0.2067, 0.8231, 0.474], ["O", 0.8098, 0.9804, 0.8133], ["P", 0.6715, 0.4641, 0.605], ["O", 0.2661, 0.3124, 0.5241], ["O", 0.5258, 0.1233, 0.7362], ["O", 0.5419, 0.7129, 0.961], ["Be", 0.2491, 0.648, 0.9305], ["O", 0.9527, 0.746, 0.6478], ["Be", 0.7536, 0.3333, 0.673], ["Be", 0.3477, 0.6387, 0.5644], ["O", 0.0543, 0.197, 0.5294], ["P", 0.1532, 0.1425, 0.9409], ["Be", 0.8444, 0.5921, 0.5698], ["O", 0.8763, 0.809, 0.5795], ["Be", 0.9417, 0.9658, 0.8067], ["P", 0.767, 0.9849, 0.9165], ["O", 0.4929, 0.8913, 0.7111], ["Be", 0.185, 0.0793, 0.7434], ["O", 0.1856, 0.0375, 0.9709], ["Be", 0.215, 0.3674, 0.6381], ["O", 0.9961, 0.4887, 0.4691], ["Be", 0.8311, 0.3585, 0.5524], ["O", 0.4212, 0.5169, 0.7717], ["O", 0.6511, 0.6204, 0.5263], ["O", 0.6357, 0.126, 0.5273], ["O", 0.3218, 0.8869, 0.5914], ["P", 0.077, 0.1731, 0.8156], ["O", 0.7894, 0.3995, 0.7165], ["O", 0.2313, 0.0724, 0.6375], ["O", 0.5935, 0.0284, 0.8071], ["Be", 0.4444, 0.7601, 0.7064], ["O", 0.024, 0.6461, 0.8228], ["O", 0.9563, 0.3737, 0.5885], ["O", 0.0001, 0.6474, 0.8976], ["O", 0.181, 0.7384, 0.7733], ["O", 0.5099, 0.9495, 0.5456], ["O", 0.1985, 0.9472, 0.751], ["O", 0.9483, 0.084, 0.4706], ["O", 0.6891, 0.888, 0.7578], ["P", 0.2444, 0.4199, 0.5506], ["O", 0.9784, 0.6193, 0.5861], ["O", 0.3482, 0.6269, 0.9004], ["O", 0.2594, 0.2213, 0.9359], ["O", 0.6674, 0.2208, 0.6884], ["Be", 0.176, 0.2319, 0.504], ["P", 0.2764, 0.6187, 0.6549], ["O", 0.555, 0.5397, 0.9077], ["O", 0.2011, 0.1904, 0.8387], ["O", 0.6747, 0.721, 0.4597], ["Be", 0.437, 0.8519, 0.5672], ["O", 0.4632, 0.7162, 0.5645], ["O", 0.8214, 0.6774, 0.8539], ["O", 0.1086, 0.0829, 0.9038], ["O", 0.6668, 0.417, 0.6477], ["O", 0.3658, 0.6938, 0.6775], ["P", 0.6877, 0.9302, 0.8015], ["O", 0.6334, 0.1199, 0.9896], ["O", 0.9308, 0.0328, 0.5574], ["Be", 0.9349, 0.1835, 0.5005], ["P", 0.3059, 0.1375, 0.6678], ["O", 0.6598, 0.5186, 0.765], ["O", 0.0203, 0.1722, 0.6064], ["Be", 0.148, 0.6446, 0.8038], ["O", 0.7279, 0.9237, 0.531], ["P", 0.6552, 0.6001, 0.4816], ["Be", 0.592, 0.1367, 0.9454], ["O", 0.3716, 0.8837, 0.9871], ["P", 0.1806, 0.7143, 0.5009], ["Be", 0.4873, 0.0211, 0.7027], ["O", 0.8731, 0.052, 0.9002], ["O", 0.8771, 0.3771, 0.9858], ["O", 0.4005, 0.8731, 0.4353], ["O", 0.2143, 0.5693, 0.9662], ["O", 0.8162, 0.3842, 0.7918], ["O", 0.2766, 0.6512, 0.6097], ["Be", 0.0537, 0.7285, 0.6785], ["P", 0.358, 0.4883, 0.8098], ["O", 0.3759, 0.374, 0.4423], ["O", 0.2187, 0.6004, 0.4781], ["O", 0.654, 0.0612, 0.9135], ["O", 0.8343, 0.2641, 0.5166], ["Be", 0.39, 0.3738, 0.6759], ["O", 0.0967, 0.8125, 0.5965], ["O", 0.0607, 0.8102, 0.7142], ["Be", 0.2281, 0.7841, 0.5866], ["O", 0.656, 0.8262, 0.8291], ["P", 0.0413, 0.1055, 0.5651], ["P", 0.1111, 0.8429, 0.755], ["Be", 0.5873, 0.8249, 0.7375], ["O", 0.0064, 0.8774, 0.7819], ["O", 0.9774, 0.7868, 0.9552], ["O", 0.308, 0.4818, 0.6606], ["Be", 0.5409, 0.5804, 0.7567], ["O", 0.5874, 0.9716, 0.4746], ["Be", 0.0045, 0.4897, 0.5644], ["P", 0.98, 0.2973, 0.6264], ["O", 0.2509, 0.1402, 0.7095], ["O", 0.4778, 0.3338, 0.7085], ["O", 0.752, 0.8604, 0.9001], ["O", 0.0832, 0.341, 0.6516], ["Be", 0.9108, 0.3816, 0.8242], ["O", 0.3159, 0.2729, 0.6552], ["O", 0.371, 0.3946, 0.9915], ["O", 0.7155, 0.545, 0.9631], ["P", 0.5764, 0.2459, 0.7197], ["O", 0.7576, 0.5723, 0.6027], ["Be", 0.8738, 0.4879, 0.4913], ["Be", 0.7122, 0.2103, 0.5013], ["P", 0.9375, 0.6111, 0.8555], ["P", 0.9783, 0.7503, 0.603], ["O", 0.3829, 0.1397, 0.7983], ["Be", 0.5055, 0.0958, 0.783], ["O", 0.0123, 0.8712, 0.8853], ["O", 0.3421, 0.5107, 0.5466], ["O", 0.7912, 0.9627, 0.9634], ["O", 0.4001, 0.211, 0.8701], ["O", 0.6755, 0.2176, 0.4573], ["O", 0.1573, 0.0402, 0.5666], ["O", 0.5506, 0.5153, 0.5921], ["P", 0.6143, 0.9938, 0.5207], ["O", 0.221, 0.3818, 0.5931], ["O", 0.4919, 0.2324, 0.9464], ["O", 0.3714, 0.4075, 0.9061], ["O", 0.1753, 0.7618, 0.9223], ["O", 0.0479, 0.2114, 0.9604], ["O", 0.882, 0.3416, 0.4284], ["P", 0.7329, 0.4079, 0.757], ["O", 0.1836, 0.2055, 0.4602], ["O", 0.1195, 0.4767, 0.5371], ["O", 0.0046, 0.2806, 0.8257], ["O", 0.8694, 0.2781, 0.6502], ["O", 0.1514, 0.6332, 0.6711], ["P", 0.3363, 0.2194, 0.8311], ["Be", 0.8447, 0.9221, 0.5546], ["O", 0.1038, 0.1567, 0.7717], ["Be", 0.5581, 0.6215, 0.5621], ["O", 0.5351, 0.5457, 0.4676], ["O", 0.9217, 0.4775, 0.8574], ["O", 0.3349, 0.3487, 0.8119], ["O", 0.4323, 0.0885, 0.668], ["O", 0.02, 0.0588, 0.8336], ["Be", 0.3814, 0.2692, 0.9152], ["Be", 0.6066, 0.6051, 0.945], ["O", 0.8711, 0.8701, 0.441], ["O", 0.0494, 0.6893, 0.5082], ["O", 0.2481, 0.7283, 0.541], ["O", 0.7571, 0.5174, 0.4694], ["Be", 0.0006, 0.0166, 0.8843], ["O", 0.4469, 0.5161, 0.8448], ["O", 0.6354, 0.2974, 0.7596], ["P", 0.4295, 0.5213, 0.8932], ["Be", 0.0935, 0.5483, 0.495], ["Be", 0.248, 0.9974, 0.5989], ["O", 0.7134, 0.3667, 0.5757], ["O", 0.2388, 0.5455, 0.8164], ["O", 0.88, 0.4951, 0.5372]]}, "structure_after_r2scan": {"lattice_angstrom": [[11.229, 0.0, 0.0], [0.0, 11.229, 0.0], [0.0, 0.0, 33.288]], "sites_fractional": [["Ge", 0.9534, 0.9918, 0.4227], ["Ge", 0.2685, 0.2648, 0.421], ["Ge", 0.9782, 0.4519, 0.4128], ["Ge", 0.2691, 0.7987, 0.4198], ["Ge", 0.5138, 0.9725, 0.4252], ["Ge", 0.7446, 0.2596, 0.4135], ["Ge", 0.4727, 0.478, 0.4231], ["Ge", 0.7703, 0.764, 0.4155], ["Ge", 0.3867, 0.1208, 0.3843], ["Ge", 0.3613, 0.6273, 0.3841], ["Ge", 0.8556, 0.1172, 0.3742], ["Ge", 0.8776, 0.615, 0.3781], ["Si", 0.1356, 0.3672, 0.3756], ["Si", 0.1204, 0.9003, 0.3819], ["Si", 0.6182, 0.3871, 0.3774], ["Si", 0.6309, 0.8722, 0.3757], ["Si", 0.2531, 0.0057, 0.339], ["Si", 0.249, 0.5016, 0.3374], ["Si", 0.7432, 0.9933, 0.3334], ["Si", 0.7467, 0.5013, 0.3363], ["Ge", 0.9987, 0.2441, 0.3372], ["Ge", 0.0066, 0.7553, 0.3397], ["Ge", 0.5012, 0.2504, 0.3382], ["Ge", 0.4964, 0.7448, 0.3389], ["Ge", 0.1264, 0.1236, 0.2952], ["Ge", 0.3736, 0.3764, 0.2952], ["Ge", 0.1264, 0.6236, 0.2952], ["Ge", 0.3736, 0.8764, 0.2952], ["Ge", 0.6264, 0.1236, 0.2952], ["Ge", 0.8736, 0.3764, 0.2952], ["Ge", 0.6264, 0.6236, 0.2952], ["Ge", 0.8736, 0.8764, 0.2952], ["Ge", 0.0014, 0.9986, 0.2521], ["Ge", 0.2486, 0.2514, 0.2521], ["Ge", 0.0014, 0.4986, 0.2521], ["Ge", 0.2486, 0.7514, 0.2521], ["Ge", 0.5014, 0.9986, 0.2521], ["Ge", 0.7486, 0.2514, 0.2521], ["Ge", 0.5014, 0.4986, 0.2521], ["Ge", 0.7486, 0.7514, 0.2521], ["Ge", 0.3736, 0.1236, 0.2099], ["Ge", 0.3736, 0.6236, 0.2099], ["Ge", 0.8736, 0.1236, 0.2099], ["Ge", 0.8736, 0.6236, 0.2099], ["Si", 0.1264, 0.3764, 0.2099], ["Si", 0.1264, 0.8764, 0.2099], ["Si", 0.6264, 0.3764, 0.2099], ["Si", 0.6264, 0.8764, 0.2099], ["Si", 0.2486, 0.9986, 0.1687], ["Si", 0.2486, 0.4986, 0.1687], ["Si", 0.7486, 0.9986, 0.1687], ["Si", 0.7486, 0.4986, 0.1687], ["Ge", 0.0014, 0.2514, 0.1687], ["Ge", 0.0014, 0.7514, 0.1687], ["Ge", 0.5014, 0.2514, 0.1687], ["Ge", 0.5014, 0.7514, 0.1687], ["Ge", 0.1264, 0.1236, 0.1265], ["Ge", 0.3736, 0.3764, 0.1265], ["Ge", 0.1264, 0.6236, 0.1265], ["Ge", 0.3736, 0.8764, 0.1265], ["Ge", 0.6264, 0.1236, 0.1265], ["Ge", 0.8736, 0.3764, 0.1265], ["Ge", 0.6264, 0.6236, 0.1265], ["Ge", 0.8736, 0.8764, 0.1265], ["Ge", 0.0006, 0.9982, 0.0831], ["Ge", 0.2474, 0.25, 0.0828], ["Ge", 0.0032, 0.5001, 0.084], ["Ge", 0.2517, 0.7455, 0.0856], ["Ge", 0.5003, 0.0026, 0.0834], ["Ge", 0.7477, 0.2488, 0.0828], ["Ge", 0.5065, 0.4976, 0.0825], ["Ge", 0.7485, 0.7521, 0.0825], ["Ge", 0.3717, 0.1243, 0.0395], ["Ge", 0.3759, 0.6243, 0.043], ["Ge", 0.8736, 0.1208, 0.0405], ["Ge", 0.868, 0.6119, 0.0399], ["Si", 0.1306, 0.3832, 0.0416], ["Si", 0.1349, 0.8727, 0.0438], ["Si", 0.628, 0.3722, 0.0385], ["Si", 0.6248, 0.8796, 0.0417], ["Si", 0.2712, 0.972, 0.0027], ["Si", 0.2701, 0.4894, 0.0016], ["Si", 0.7284, 0.0176, 0.0018], ["Si", 0.7714, 0.4685, 0.9969], ["Ge", 0.9849, 0.2729, 0.0038], ["Ge", 0.0092, 0.7407, 0.0058], ["Ge", 0.475, 0.2724, 0.997], ["Ge", 0.4817, 0.7706, 0.0017], ["P", 0.0416, 0.762, 0.9124], ["O", 0.5317, 0.6782, 0.7336], ["Be", 0.7423, 0.7751, 0.86], ["O", 0.2022, 0.8051, 0.4697], ["O", 0.8059, 0.9642, 0.8105], ["P", 0.6817, 0.4508, 0.6013], ["O", 0.271, 0.2815, 0.5226], ["O", 0.5275, 0.1047, 0.7314], ["O", 0.5326, 0.7046, 0.9587], ["Be", 0.246, 0.6408, 0.9299], ["O", 0.9543, 0.7264, 0.6386], ["Be", 0.7581, 0.312, 0.6682], ["Be", 0.354, 0.6142, 0.5588], ["O", 0.0541, 0.1636, 0.525], ["P", 0.1483, 0.1337, 0.9393], ["Be", 0.8119, 0.598, 0.5555], ["O", 0.8873, 0.7374, 0.5649], ["Be", 0.938, 0.9531, 0.8037], ["P", 0.7618, 0.9743, 0.9151], ["O", 0.497, 0.8692, 0.7062], ["Be", 0.1723, 0.0584, 0.7353], ["O", 0.178, 0.0291, 0.9697], ["Be", 0.2122, 0.3408, 0.6327], ["O", 0.9977, 0.4735, 0.4651], ["Be", 0.8381, 0.3453, 0.5493], ["O", 0.4321, 0.4917, 0.771], ["O", 0.6762, 0.6102, 0.5257], ["O", 0.663, 0.0951, 0.5249], ["O", 0.328, 0.8655, 0.5857], ["P", 0.0784, 0.1547, 0.8115], ["O", 0.7991, 0.3712, 0.7122], ["O", 0.2319, 0.0484, 0.6337], ["O", 0.5903, 0.0111, 0.8029], ["Be", 0.4502, 0.7372, 0.7013], ["O", 0.0322, 0.644, 0.8215], ["O", 0.9589, 0.3429, 0.5813], ["O", 0.9986, 0.6363, 0.8955], ["O", 0.1757, 0.7297, 0.7672], ["O", 0.5223, 0.9267, 0.5407], ["O", 0.1715, 0.9247, 0.733], ["O", 0.9377, 0.0749, 0.4656], ["O", 0.687, 0.866, 0.7559], ["P", 0.2464, 0.3954, 0.5458], ["O", 0.0267, 0.5763, 0.589], ["O", 0.3411, 0.6142, 0.8987], ["O", 0.2581, 0.2068, 0.9337], ["O", 0.665, 0.2034, 0.6823], ["Be", 0.1772, 0.2071, 0.5016], ["P", 0.2803, 0.5999, 0.6497], ["O", 0.5469, 0.5255, 0.9079], ["O", 0.2044, 0.1635, 0.8338], ["O", 0.6804, 0.7086, 0.4576], ["Be", 0.4432, 0.8305, 0.5616], ["O", 0.4702, 0.6944, 0.558], ["O", 0.8258, 0.67, 0.8501], ["O", 0.1015, 0.075, 0.9023], ["O", 0.6801, 0.4061, 0.6441], ["O", 0.3756, 0.6699, 0.6715], ["P", 0.6843, 0.9125, 0.799], ["O", 0.6341, 0.1162, 0.9873], ["O", 0.9445, 0.98, 0.5511], ["Be", 0.9382, 0.1721, 0.4961], ["P", 0.3057, 0.1163, 0.6636], ["O", 0.6678, 0.4981, 0.7575], ["O", 0.0048, 0.1349, 0.5995], ["Be", 0.152, 0.6402, 0.7998], ["O", 0.7371, 0.8845, 0.5259], ["P", 0.6653, 0.5888, 0.4796], ["Be", 0.5896, 0.1298, 0.9436], ["O", 0.3688, 0.8799, 0.9849], ["P", 0.185, 0.6932, 0.4961], ["Be", 0.4897, 0.9997, 0.6985], ["O", 0.8665, 0.0416, 0.8977], ["O", 0.8754, 0.374, 0.9838], ["O", 0.401, 0.8677, 0.4362], ["O", 0.2105, 0.5683, 0.9668], ["O", 0.8187, 0.3617, 0.7877], ["O", 0.2842, 0.6305, 0.6044], ["Be", 0.0449, 0.7045, 0.6727], ["P", 0.3592, 0.4756, 0.8081], ["O", 0.3765, 0.367, 0.4416], ["O", 0.2212, 0.5816, 0.472], ["O", 0.6479, 0.049, 0.9121], ["O", 0.8405, 0.256, 0.5118], ["Be", 0.3858, 0.3536, 0.6714], ["O", 0.0989, 0.7893, 0.5872], ["O", 0.0261, 0.7666, 0.7125], ["Be", 0.2333, 0.7623, 0.5804], ["O", 0.6527, 0.8119, 0.8279], ["P", 0.0425, 0.0682, 0.5597], ["P", 0.0928, 0.8216, 0.7475], ["Be", 0.5873, 0.8036, 0.7344], ["O", 0.0015, 0.8679, 0.7776], ["O", 0.9759, 0.7704, 0.954], ["O", 0.304, 0.4619, 0.6568], ["Be", 0.5463, 0.5584, 0.7533], ["O", 0.6027, 0.9545, 0.4701], ["Be", 0.0066, 0.4698, 0.5606], ["P", 0.9768, 0.2645, 0.6191], ["O", 0.2504, 0.1241, 0.7052], ["O", 0.4766, 0.3146, 0.7033], ["O", 0.7489, 0.849, 0.8988], ["O", 0.0829, 0.3014, 0.6441], ["Be", 0.9162, 0.3673, 0.8196], ["O", 0.3165, 0.2506, 0.6497], ["O", 0.3692, 0.3917, 0.989], ["O", 0.7112, 0.5397, 0.9617], ["P", 0.5759, 0.2275, 0.7143], ["O", 0.7662, 0.5594, 0.5968], ["Be", 0.8783, 0.4681, 0.4882], ["Be", 0.7199, 0.1935, 0.4986], ["P", 0.9417, 0.6032, 0.852], ["P", 0.9943, 0.706, 0.5954], ["O", 0.3925, 0.1406, 0.7944], ["Be", 0.5091, 0.0862, 0.7789], ["O", 0.0068, 0.8609, 0.8848], ["O", 0.344, 0.4864, 0.5405], ["O", 0.7881, 0.9545, 0.962], ["O", 0.3979, 0.2014, 0.8676], ["O", 0.6728, 0.2109, 0.4561], ["O", 0.1654, 0.0177, 0.5624], ["O", 0.5588, 0.4995, 0.5887], ["P", 0.6303, 0.9661, 0.5167], ["O", 0.2226, 0.3672, 0.5889], ["O", 0.4896, 0.2256, 0.9444], ["O", 0.3618, 0.3954, 0.9049], ["O", 0.1733, 0.7536, 0.9199], ["O", 0.0466, 0.2085, 0.9584], ["O", 0.8845, 0.3296, 0.4229], ["P", 0.7387, 0.3849, 0.752], ["O", 0.1789, 0.1965, 0.4568], ["O", 0.1215, 0.4452, 0.5301], ["O", 0.0137, 0.2685, 0.8203], ["O", 0.8665, 0.2513, 0.6435], ["O", 0.1577, 0.6264, 0.6661], ["P", 0.3363, 0.2086, 0.8283], ["Be", 0.8584, 0.8698, 0.5462], ["O", 0.1024, 0.1314, 0.7678], ["Be", 0.5679, 0.6051, 0.5596], ["O", 0.5406, 0.5381, 0.4699], ["O", 0.9265, 0.4694, 0.8509], ["O", 0.3187, 0.3402, 0.8118], ["O", 0.4315, 0.0664, 0.6642], ["O", 0.0148, 0.0462, 0.831], ["Be", 0.3779, 0.2575, 0.9133], ["Be", 0.6, 0.5963, 0.9439], ["O", 0.8806, 0.8553, 0.4368], ["O", 0.056, 0.6662, 0.5056], ["O", 0.2584, 0.7068, 0.5349], ["O", 0.7616, 0.5028, 0.4661], ["Be", 0.9948, 0.0066, 0.883], ["O", 0.4439, 0.5003, 0.8443], ["O", 0.6371, 0.2782, 0.754], ["P", 0.4222, 0.5082, 0.8926], ["Be", 0.0976, 0.5265, 0.491], ["Be", 0.2534, 0.9744, 0.595], ["O", 0.7189, 0.3524, 0.5717], ["O", 0.2458, 0.5446, 0.8113], ["O", 0.8849, 0.4881, 0.5337]]}, "definitions": "The barrier for holes is the channel's valence edge less the insulator's, and that for electrons is the insulator's conduction edge less the channel's. By our own rule, the glass's valence edge passes over one filled level for every 20 anions, which in oxides usually puts it 0.2 to 0.7 eV under the highest, and with nitrogen can put it further. Its conduction edge passes over up to as many empty levels that are spread over fewer than ten atoms.", "run_times": ["r²SCAN and HSE06 on the channel's crystal in our DFT code (8 atoms): 227 s on 16 vCPUs (AMD EPYC).", "melt, quench and vibrations of the glass with PET-MAD, 6 runs (130 atoms): 2,276 to 2,643 s each on 4 vCPUs (Intel Xeon).", "r²SCAN relaxation of the glass in our DFT code, 6 runs (130 atoms): 268 to 477 s each on 16 vCPUs (Intel Xeon).", "levels of the glass in our DFT code, once with HSE06 and twice with dielectric-dependent PBE0, 6 runs (130 atoms): 238 to 381 s each on 16 vCPUs (AMD EPYC, Intel Xeon).", "melt and quench of the insulator on the channel with PET-MAD, 10 runs (247 atoms): 961 to 1,421 s each on 16 vCPUs (AMD EPYC, Intel Xeon).", "r²SCAN relaxation of the stack in our DFT code, 10 runs (247 atoms): 267 to 644 s each on 16 vCPUs (Intel Xeon)."]}